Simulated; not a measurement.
{"film": "amorphous In–Ga–Zn oxide (In:Ga:Zn = 1:1:2)", "defect": "one added H", "method": "Plane-wave PAW DFT in VASP 6.6.1, with the potentials In_d, Ga_d_GW, Zn, O and H, at 450 eV, in a periodic amorphous cell of about 72 metal atoms, made self-consistent at the one k-point (¼, ¼, ¼). Each run begins with a rough one in PBEsol, which in a charged cell gives a BRMIX warning, as it starts from neutral atoms. Every run is a single point at a structure that r²SCAN relaxed in our DFT code, in a cell that a learned potential had quenched. A defect's structure is a minimum from a search about one site. It needn't be the lowest there, nor its charge the stable one. The cell has one defect for about 100 O, and a uniform background cancels any charge. Its O are matched to the perfect film's by the least movement, which also names any vacant site, and a distance from the defect is from the nearest of that site and its H. r²SCAN and LAK are meta-GGAs, and HSE06 is a screened hybrid. A hyperfine coupling, as ESR or ENDOR sees it, is between the cell's one unpaired electron and a nucleus, with the atoms at rest, scalar relativity and no spin–orbit coupling. It has an isotropic (Fermi contact) part and a dipolar one, and its principal values include both. The core's polarisation is included for O, and left out for the metals. The nuclear g-factors are 5.586 for ¹H, −0.758 for ¹⁷O, 1.231 for ¹¹⁵In, 1.344 for ⁶⁹Ga and 0.350 for ⁶⁷Zn, from PySCF's table. An atom's spin is that within its own sphere, so the atoms' spins add up to less than one, and H's small sphere holds only about 37% of a neutral H atom's. The spread is the share of the atoms over which the spin lies, by the participation ratio of their spins' sizes. The pattern's standard deviation is that in field of all the ESR lines together, resolved splittings included, from the couplings of all the cell's In, Ga and H, taken as those isotopes, over all directions, at a g of 2 and in a much greater field. It isn't one line's width, and where one nucleus gives most of it, ESR may see separate lines. In, Ga and Zn count as bonded to O within 2.65, 2.35 and 2.5 Å, and to H within 2.45, 2.2 and 2.25, and H to O within 1.3. Sites with no such form, which can be most of them, give no value. Two sites that lead to one form count once, and a quantity is over those that have it in all its methods.", "film's_making": "The film is modelled by 8 cubic, periodic and stoichiometric cells of 162 atoms, with no surface and no hydrogen of their own. A learned potential cooled each from a melt, at 30 K/ps from 1,900 to 700 K, at no pressure. Most compositions were cooled more slowly, but those like this one then tend to crystallise. r²SCAN relaxed the cells to zero pressure, though a cube keeps a shear stress of about 1 GPa, and aged them: it put a vacancy (neutral, and +2) or a proton at each O, or a hydride beside each metal atom, relaxed, undid that and relaxed again, and kept any form that was over 0.04 eV lower with no O–O or metal–metal bond. A wider search can still find lower ones. A sputtered or ALD film isn't made so, and its structure may differ.", "known_errors": "Such a form is almost never the stable one, and many sites have none. Of about 2,100, 99% lay over the mean of the two neighbouring charges in HSE06, and a neutral H atom by 1.7 to 3.2 eV. In eight small radicals in r²SCAN, each element's largest principal values were on average within 3% of those of PySCF with all electrons. In another, whose spin lies in a p orbital of O, r²SCAN's isotropic part there was 50% too large, and HSE06's 4%. At a Zn with spin in its d shell, the core's term that is left out can exceed the isotropic coupling. In six defects' cells in r²SCAN, four k-points moved the largest isotropic coupling by at most 3%, though in three the gap closed, so a larger cell, which wasn't tried, might not hold the electron so. LAK's and HSE06's values are at r²SCAN's structure, and would differ at their own. No second code has repeated a film.", "lab_check": "Against the largest principal values at ten nuclei, of interstitial Zn in ZnSe, H in CaF₂, muonium in MgO and the radicals ZnH, GaO and InO, HSE06's median miss was 5%, with eight within 30%, which passes our bars of 15% and three quarters. r²SCAN's was 5%, and LAK's 6%. But the only Ga and In among them, in GaO and InO, were 46 and 68% too small in HSE06, 30 and 44% in r²SCAN, and 10 and 12% in LAK. We found no measured coupling of a vacancy, or in a film.", "summary_of": "Hyperfine couplings", "density_g/cm³": 5.67, "cells": 6, "the standard deviation of the whole ESR pattern at charge 0 (with a neutral H atom or a hole on O), in mT": {"values": 10, "how_many_of_those_are_of_a_form_that": {"relaxes to another structure in HSE06, and ionises": 6, "relaxes to another structure in HSE06": 2}, "mean": {"r²SCAN": 17.3, "LAK": 17.0, "HSE06": 19.8}, "standard_deviation": {"r²SCAN": 3.8, "LAK": 3.3, "HSE06": 5.4}}, "¹H's isotropic coupling at an H that isn't a hydroxyl's at charge 0 (with a neutral H atom or a hole on O), in MHz": {"values": 10, "how_many_of_those_are_of_a_form_that": {"relaxes to another structure in HSE06, and ionises": 6, "relaxes to another structure in HSE06": 2}, "mean": {"r²SCAN": 758, "LAK": 747, "HSE06": 849}, "standard_deviation": {"r²SCAN": 236, "LAK": 240, "HSE06": 223}, "most": {"r²SCAN": 1076, "LAK": 1081, "HSE06": 1127}, "mean_by_the_atom's_neighbours,_or_for_a_hydroxyl's_H_by_its_O's": {"Zn (3 values)": {"r²SCAN": 1011, "LAK": 1006, "HSE06": 1073}, "Zn2 (4 values)": {"r²SCAN": 702, "LAK": 688, "HSE06": 813}}}, "⁶⁷Zn's isotropic coupling at the metal with the most spin at charge 0 (with a neutral H atom or a hole on O), in MHz": {"values": 10, "how_many_of_those_are_of_a_form_that": {"relaxes to another structure in HSE06, and ionises": 6, "relaxes to another structure in HSE06": 2}, "mean": {"r²SCAN": -37, "LAK": -38, "HSE06": -39}, "standard_deviation": {"r²SCAN": 20, "LAK": 19, "HSE06": 25}, "most": {"r²SCAN": -1, "LAK": -4, "HSE06": 10}, "mean_by_the_atom's_neighbours,_or_for_a_hydroxyl's_H_by_its_O's": {"3 O and 1 H (3 values)": {"r²SCAN": -31, "LAK": -32, "HSE06": -34}, "4 O and 1 H (5 values)": {"r²SCAN": -48, "LAK": -48, "HSE06": -55}}}}